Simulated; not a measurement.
{"formula": "Tl2Cu(CO3)2", "space_group": "P2_1/c", "property": "magnetic ordering temperature, exchange couplings and magnons", "method": {"name": "r²SCAN+U (U = 3 eV on Cu) fit to collinear orders' energies, with a classical Monte Carlo", "program": "The DFT code and UppASD 6.0.2", "known_error": "Our tests had too few crystals with such spins to give its error."}, "notes": ["The couplings are from the energies of collinear orders, with the relaxed crystal held. 9 runs were made, in cells of up to 88 atoms. The k-meshes have 12 to 20 points.", "Without a U, this fit gave KCuF₃ five times its measured temperature, so with spins on Cu its temperatures may be far too high.", "The Curie–Weiss temperature is much rougher than an ordering temperature, and can have the wrong sign where couplings compete.", "A coupling's neighbours are the number of such pairs that an atom of its first site has, on average.", "With the same couplings, quantum spins S would have mean-field and Curie–Weiss temperatures (S + 1)/S times as large as these classical ones.", "With a U the couplings and magnons may still be too strong. Classical spins order too low, which can hide that in the temperature.", "The values leave out spin–orbit coupling.", "The remaining notes are on the crystal's structure and ground state.", "In our tests on ten oxides and oxychlorides of divalent Cu, the gap in r²SCAN with a U missed measured ones by 0.4 eV on average, and was from 1.0 too narrow to 0.4 too wide.", "r²SCAN+U can choose the wrong magnetic order, or give one to a crystal that really has none.", "Where Cu is beyond divalent, the gap and the moments can be false: r²SCAN with a U gave both to LaCuO₃, whose films are paramagnetic metals (Wang et al., arXiv:2504.07369, 2025)."], "caution": "Some of these results are doubtful; see the notes after them.", "structure": {"cell": {"a": 7.557, "b": 9.831, "c": 9.152, "beta": 111.19}, "sites": [["Tl", "4e", 0.1177, 0.2051, 0.0157], ["Tl", "4e", 0.2649, 0.6092, 0.353], ["Cu", "4e", 0.4607, 0.1084, 0.4213], ["C", "4e", 0.1387, 0.5488, 0.9075], ["C", "4e", 0.4784, 0.1177, 0.7491], ["O", "4e", 0.033, 0.0864, 0.65], ["O", "4e", 0.1891, 0.0664, 0.3635], ["O", "4e", 0.2622, 0.6262, 0.0086], ["O", "4e", 0.4382, 0.1727, 0.8584], ["O", "4e", 0.4592, 0.1861, 0.6231], ["O", "4e", 0.4627, 0.0072, 0.2357]], "relaxed_in": "r²SCAN+U (U = 3 eV on Cu)", "starting_structure": "a measured one from the Crystallography Open Database"}, "values": {"neel_temperature_K": 1.6, "mean_field_temperature_K": 17, "curie_weiss_temperature_K": -13, "model_keeps_the_order": true, "magnon_bandwidth_meV": 5.9, "fastest_magnon_speed_km_per_s": 2.0, "mean_spins_with_what_they_induce_μB": {"Cu": 1.0}, "chief_couplings": [{"pair": "Cu–Cu", "distance_Å": 2.52, "neighbours": 1, "spins": "opposed", "J_meV": -3.86}, {"pair": "Cu–Cu", "distance_Å": 5.36, "neighbours": 2, "spins": "opposed", "J_meV": 0.03}, {"pair": "Cu–Cu", "distance_Å": 5.97, "neighbours": 2, "spins": "parallel", "J_meV": 0.28}]}, "ground_state": {"method": "r²SCAN+U", "program": "dft", "energy_above_hull_meV_per_atom": 0, "magnetic_order": "antiferromagnetic"}, "notes_on_the_results": {"notes": ["They are fitted to E = −Σ J e·e over pairs of unit vectors, so a positive J favours parallel spins. There are 4 couplings, out to 7.6 Å, which take in those of longer bonds. Of the couplings, 1 is too small to tell from none, and taken as none. The fit misses the energies by 0.03 meV per spin, where those energies span 4.5 meV per spin.", "All of one atom's couplings add up to: Cu +4.35 meV. In such a sum each counts as positive where it favours this order. In the model, parallel spins lie 3.8 meV per spin above this order, with the structure held.", "In the model this order is stable against every small turn, so no spiral, canting or other order lies lower.", "In one direction its order has next to no stiffness, since its layers or chains are hardly coupled or since couplings cancel, and a lone layer or chain of such spins never quite orders. So the Monte Carlo's figure is only an estimate: the temperature at which the order spreads across the finite sample that was simulated, or across one of its layers. Whether and where the real crystal orders would depend on its anisotropy and on quantum fluctuations, which are left out.", "The magnons are from linear spin-wave theory without anisotropy. The long waves' speed in the slowest direction couldn't be settled."]}, "run_times": {"this_property": ["r²SCAN+U single point, 9 runs (spin-polarised): from 21 s (44 atoms, 20 k-points) to 40 s (88 atoms, 12 k-points) on 16 vCPUs (AMD EPYC), summing to 4.8 min.", "UppASD, classical Heisenberg Monte Carlo temperature scan with the model's ground state and spin waves (4 spins and 10 couplings per cell, supercells of some thousands of spins): 34 s on 16 vCPUs (AMD EPYC).", "Together these used 85 vCPU-minutes."]}}